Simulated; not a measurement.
{"material": "amorphous Si₀.₇Al₀.₃O₁.₈₅ on monolayer MoS₂", "family": "amorphous insulators on monolayer channels", "design": {"channel": "MoS2", "host": "Si", "guest": "Al", "share": 0.3, "nitrogen": 0}, "what": "one cell of amorphous Si₀.₇Al₀.₃O₁.₈₅", "formula": "Al12O74Si28", "method": "Quenched from the melt with the learned potential PET-MAD, which also gave the vibrations, and relaxed with its cell in r²SCAN (our DFT code). The gap with vibrations is from one snapshot, so its difference from the gap at rest is noisy. A gap is at Γ. It passes over one filled level for every 20 anions, and up to as many empty ones that are spread over fewer than ten atoms. The optical permittivity is from r²SCAN in VASP.", "check_against_measurements": {"summary": "This method failed its check, against 20 barriers for holes by photoemission on MoS₂ and WS₂ of one or more layers. A change of insulator was 1.31 eV off (root mean square), where 0.5 was allowed and predicting no change gives 1.28. The values were 1.0 eV off, and the worst, one each of TiO₂ and ZnO, 2.5 eV. Three changes of channel on silica were 0.95 eV off, against 0.57. Six conduction edges by internal photoemission were from 0.4 eV too low to 1.4 eV too high. These figures are from before hydrogen was tethered to the anions in the melt. The channel's gap, which the barrier for electrons subtracts, is unchecked, as are the density, the permittivity and the bonds.", "properties": {}}, "caveats": ["By our own rule, a cell is partly crystallised if its cations' strongest Bragg peak is over half a perfect crystal's. Glassy ones have 0.15 to 0.4 of it, and some lie between.", "The hybrid's gaps of these glasses can miss those of real films by about 2 eV either way. Silica's is 9.9 eV against a measured 8.9 (Afanas'ev and Stesmans, 2000)."], "quench_ps": 14.1, "partly_crystallised": false, "density_g_cm3": 2.231, "optical_permittivity_zz": 2.177, "gap_ev": {"r2scan": 5.286, "hse06": 6.396, "dielectric_dependent_pbe0": 9.326, "dielectric_dependent_pbe0_with_vibrations": 8.887}, "cations": {"Al": {"anions_around": 4.0, "median_bond_angstrom": 1.747}, "Si": {"anions_around": 4.0, "median_bond_angstrom": 1.618}}, "largest_force_left_ev_angstrom": 0.037, "structure_from_learned_potential": {"lattice_angstrom": [[11.958, 0.0, 0.0], [0.0, 11.958, 0.0], [0.0, 0.0, 11.958]], "sites_fractional": [["O", 0.9419, 0.7228, 0.2503], ["Al", 0.997, 0.0102, 0.9525], ["O", 0.4081, 0.1508, 0.9347], ["O", 0.7396, 0.1033, 0.128], ["Si", 0.7072, 0.3162, 0.9662], ["O", 0.8457, 0.8482, 0.4087], ["Si", 0.5741, 0.9371, 0.8102], ["O", 0.4927, 0.7778, 0.1434], ["Si", 0.3298, 0.4714, 0.0458], ["O", 0.7057, 0.3622, 0.8366], ["O", 0.823, 0.7202, 0.904], ["Si", 0.6864, 0.5035, 0.3524], ["O", 0.1999, 0.1261, 0.6375], ["Si", 0.3574, 0.9902, 0.4082], ["O", 0.8536, 0.0746, 0.6688], ["O", 0.4596, 0.0047, 0.4909], ["Si", 0.7361, 0.6966, 0.0019], ["Si", 0.2069, 0.0308, 0.0883], ["O", 0.2798, 0.9968, 0.8321], ["Si", 0.166, 0.6656, 0.633], ["O", 0.5192, 0.283, 0.4591], ["O", 0.9581, 0.1039, 0.057], ["O", 0.2451, 0.9469, 0.4679], ["O", 0.5915, 0.5162, 0.2496], ["O", 0.1507, 0.8002, 0.6047], ["Si", 0.5741, 0.9809, 0.561], ["O", 0.8968, 0.852, 0.7296], ["O", 0.8187, 0.5777, 0.6083], ["Si", 0.824, 0.8463, 0.8426], ["O", 0.5968, 0.0678, 0.8384], ["O", 0.6297, 0.6223, 0.7293], ["Si", 0.5513, 0.605, 0.8359], ["O", 0.3318, 0.346, 0.9983], ["O", 0.6248, 0.6208, 0.9608], ["O", 0.3978, 0.3509, 0.277], ["O", 0.1944, 0.2636, 0.255], ["O", 0.606, 0.4147, 0.6506], ["Al", 0.1863, 0.0957, 0.7805], ["Si", 0.1288, 0.8886, 0.5077], ["O", 0.5992, 0.2351, 0.9784], ["O", 0.214, 0.2215, 0.8491], ["Si", 0.2942, 0.2239, 0.9542], ["Si", 0.9325, 0.3188, 0.5148], ["O", 0.2255, 0.4339, 0.3916], ["Al", 0.4645, 0.2286, 0.342], ["Al", 0.7649, 0.1562, 0.6007], ["Si", 0.5282, 0.174, 0.8823], ["O", 0.0614, 0.8419, 0.4018], ["O", 0.92, 0.473, 0.2219], ["O", 0.6394, 0.0968, 0.5713], ["O", 0.69, 0.4102, 0.0576], ["Al", 0.6821, 0.5467, 0.6177], ["O", 0.6218, 0.5099, 0.4747], ["O", 0.6969, 0.8137, 0.0576], ["Si", 0.2037, 0.1416, 0.3099], ["Al", 0.5186, 0.4049, 0.5283], ["O", 0.3298, 0.9585, 0.0605], ["O", 0.7602, 0.6153, 0.1093], ["O", 0.878, 0.9327, 0.9287], ["Al", 0.4439, 0.4997, 0.249], ["Al", 0.303, 0.6663, 0.8671], ["O", 0.9462, 0.3109, 0.3808], ["Si", 0.9454, 0.5746, 0.5665], ["Si", 0.3368, 0.9102, 0.9138], ["O", 0.5376, 0.928, 0.6799], ["O", 0.3822, 0.5757, 0.3538], ["O", 0.5155, 0.2608, 0.7767], ["O", 0.3905, 0.4674, 0.5441], ["O", 0.2807, 0.5608, 0.9653], ["O", 0.5164, 0.4724, 0.8464], ["O", 0.0472, 0.0388, 0.8081], ["O", 0.1877, 0.0396, 0.2236], ["Si", 0.1015, 0.1272, 0.5497], ["Al", 0.6167, 0.5255, 0.0929], ["O", 0.276, 0.7949, 0.9273], ["O", 0.9601, 0.6568, 0.4592], ["O", 0.0415, 0.6151, 0.6521], ["O", 0.1191, 0.9634, 0.0187], ["O", 0.2626, 0.4664, 0.1693], ["Si", 0.9505, 0.7644, 0.3776], ["O", 0.6697, 0.8078, 0.281], ["Al", 0.8609, 0.6052, 0.2259], ["Al", 0.4221, 0.9045, 0.1639], ["O", 0.2336, 0.1582, 0.0564], ["Si", 0.3068, 0.5271, 0.4574], ["O", 0.5706, 0.966, 0.1609], ["Si", 0.8738, 0.3604, 0.2776], ["O", 0.7467, 0.3847, 0.3289], ["O", 0.6453, 0.8878, 0.4905], ["O", 0.7693, 0.6045, 0.3405], ["O", 0.4455, 0.6796, 0.8407], ["Si", 0.8519, 0.1741, 0.0904], ["O", 0.2373, 0.6469, 0.7412], ["O", 0.3371, 0.1274, 0.3602], ["Si", 0.2591, 0.3793, 0.2738], ["O", 0.8201, 0.2474, 0.9806], ["O", 0.4574, 0.5067, 0.0982], ["O", 0.1255, 0.1298, 0.4164], ["O", 0.8074, 0.2855, 0.5554], ["Si", 0.7215, 0.8881, 0.3789], ["O", 0.0144, 0.2256, 0.5718], ["O", 0.7126, 0.0142, 0.3251], ["Al", 0.9558, 0.9827, 0.7012], ["O", 0.8738, 0.2575, 0.1926], ["O", 0.6884, 0.868, 0.8268], ["Si", 0.6146, 0.8312, 0.1611], ["O", 0.2257, 0.6143, 0.5199], ["O", 0.9721, 0.4431, 0.5455], ["O", 0.0497, 0.9924, 0.5687], ["Si", 0.5836, 0.3765, 0.7794], ["O", 0.3812, 0.9213, 0.2982], ["O", 0.5548, 0.1594, 0.2543], ["Si", 0.6477, 0.0713, 0.2193], ["O", 0.4722, 0.9033, 0.8946]]}, "structure_after_r2scan": {"lattice_angstrom": [[11.863, -0.11, 0.15], [-0.11, 12.137, 0.066], [0.15, 0.066, 11.86]], "sites_fractional": [["O", 0.9484, 0.7245, 0.2466], ["Al", 0.9951, 0.0109, 0.9558], ["O", 0.4095, 0.1497, 0.9391], ["O", 0.7409, 0.1101, 0.127], ["Si", 0.7103, 0.3174, 0.9627], ["O", 0.8425, 0.842, 0.4052], ["Si", 0.5723, 0.9392, 0.8115], ["O", 0.486, 0.7812, 0.1438], ["Si", 0.3312, 0.4678, 0.044], ["O", 0.7058, 0.3662, 0.8333], ["O", 0.8222, 0.7237, 0.8994], ["Si", 0.6876, 0.5044, 0.3489], ["O", 0.2013, 0.1264, 0.6372], ["Si", 0.358, 0.9933, 0.4099], ["O", 0.8545, 0.0811, 0.6783], ["O", 0.46, 0.0071, 0.4922], ["Si", 0.7376, 0.6944, 0.0012], ["Si", 0.2035, 0.0293, 0.0911], ["O", 0.2787, 0.9948, 0.8343], ["Si", 0.1643, 0.6665, 0.6333], ["O", 0.5176, 0.2839, 0.4604], ["O", 0.9589, 0.1098, 0.0537], ["O", 0.2437, 0.9494, 0.4713], ["O", 0.593, 0.5139, 0.2467], ["O", 0.147, 0.7988, 0.6038], ["Si", 0.5737, 0.9802, 0.561], ["O", 0.8949, 0.8579, 0.7277], ["O", 0.8175, 0.5731, 0.6029], ["Si", 0.8214, 0.8498, 0.8429], ["O", 0.5961, 0.0691, 0.8346], ["O", 0.6298, 0.6215, 0.7269], ["Si", 0.5513, 0.6037, 0.8367], ["O", 0.3327, 0.3438, 0.9975], ["O", 0.6262, 0.6182, 0.9605], ["O", 0.399, 0.35, 0.2789], ["O", 0.1956, 0.2611, 0.2573], ["O", 0.6014, 0.4172, 0.6497], ["Al", 0.1895, 0.0945, 0.7816], ["Si", 0.125, 0.8904, 0.5105], ["O", 0.6038, 0.2322, 0.9765], ["O", 0.2192, 0.2181, 0.8484], ["Si", 0.2957, 0.2223, 0.9555], ["Si", 0.9356, 0.3197, 0.5141], ["O", 0.2232, 0.4314, 0.3948], ["Al", 0.4661, 0.2289, 0.343], ["Al", 0.7661, 0.1563, 0.6056], ["Si", 0.5303, 0.1736, 0.8821], ["O", 0.0587, 0.847, 0.4032], ["O", 0.9272, 0.4769, 0.2221], ["O", 0.6442, 0.0928, 0.5698], ["O", 0.6907, 0.4077, 0.0558], ["Al", 0.6791, 0.5464, 0.6136], ["O", 0.6196, 0.5102, 0.4718], ["O", 0.6963, 0.8067, 0.0597], ["Si", 0.2043, 0.1402, 0.3113], ["Al", 0.5148, 0.4046, 0.528], ["O", 0.325, 0.9574, 0.0616], ["O", 0.7669, 0.6116, 0.1046], ["O", 0.8757, 0.9331, 0.9309], ["Al", 0.4441, 0.4974, 0.2474], ["Al", 0.3018, 0.6662, 0.8684], ["O", 0.9474, 0.3111, 0.3783], ["Si", 0.9466, 0.5727, 0.5628], ["Si", 0.333, 0.9083, 0.9166], ["O", 0.5342, 0.9279, 0.6819], ["O", 0.3818, 0.5733, 0.3514], ["O", 0.5157, 0.2622, 0.7785], ["O", 0.387, 0.4666, 0.5448], ["O", 0.2814, 0.5565, 0.9644], ["O", 0.5151, 0.4722, 0.8492], ["O", 0.0481, 0.0397, 0.8111], ["O", 0.186, 0.0386, 0.2276], ["Si", 0.101, 0.1284, 0.5525], ["Al", 0.6199, 0.5217, 0.0903], ["O", 0.2734, 0.7922, 0.9297], ["O", 0.9634, 0.6571, 0.4559], ["O", 0.039, 0.6128, 0.652], ["O", 0.1133, 0.9623, 0.0246], ["O", 0.2636, 0.4613, 0.1702], ["Si", 0.9515, 0.7646, 0.3752], ["O", 0.6623, 0.8055, 0.2828], ["Al", 0.8683, 0.6066, 0.2216], ["Al", 0.4206, 0.9072, 0.1626], ["O", 0.2309, 0.1556, 0.0581], ["Si", 0.3048, 0.5257, 0.458], ["O", 0.5734, 0.9649, 0.158], ["Si", 0.8773, 0.3639, 0.2758], ["O", 0.7487, 0.3879, 0.328], ["O", 0.6426, 0.8867, 0.4916], ["O", 0.771, 0.6055, 0.3351], ["O", 0.4468, 0.6786, 0.8433], ["Si", 0.8543, 0.1815, 0.087], ["O", 0.2349, 0.6512, 0.7425], ["O", 0.3371, 0.128, 0.3617], ["Si", 0.2591, 0.3764, 0.2773], ["O", 0.8249, 0.2527, 0.9749], ["O", 0.4594, 0.5031, 0.0953], ["O", 0.1227, 0.1269, 0.418], ["O", 0.8095, 0.284, 0.5582], ["Si", 0.7193, 0.8846, 0.3773], ["O", 0.0185, 0.2295, 0.5717], ["O", 0.7151, 0.0084, 0.3207], ["Al", 0.9543, 0.988, 0.7059], ["O", 0.8765, 0.2657, 0.1872], ["O", 0.6857, 0.8714, 0.8292], ["Si", 0.6107, 0.8299, 0.162], ["O", 0.226, 0.6144, 0.5202], ["O", 0.9747, 0.4439, 0.5406], ["O", 0.0479, 0.9937, 0.5733], ["Si", 0.5821, 0.3786, 0.7802], ["O", 0.3829, 0.9268, 0.2989], ["O", 0.5553, 0.1535, 0.2588], ["Si", 0.649, 0.069, 0.219], ["O", 0.4701, 0.9041, 0.8994]]}, "run_times": ["r²SCAN and HSE06 on the channel in our DFT code, 2 runs (3 to 12 atoms): 8 to 30 s each on 16 vCPUs (AMD EPYC, Intel Xeon).", "melt, quench and vibrations of the glass with PET-MAD, 6 runs (114 atoms): 998 to 3,211 s each on 4 vCPUs (AMD EPYC, Intel Xeon).", "r²SCAN relaxation of the glass in our DFT code, 6 runs (114 atoms): 89 to 119 s each on 16 vCPUs (AMD EPYC).", "levels of the glass in our DFT code, once with HSE06 and twice with dielectric-dependent PBE0, 6 runs (114 atoms): 182 to 553 s each on 16 vCPUs (AMD EPYC).", "melt and quench of the film with PET-MAD, 16 runs (143 atoms): 2,276 to 3,042 s each on 4 vCPUs (AMD EPYC).", "relaxation of the sheet on the film with PET-MAD and D3, 16 runs (179 atoms): 385 to 2,686 s each on 4 vCPUs (AMD EPYC).", "r²SCAN+rVV10 relaxation of the stack in our DFT code, 16 runs (179 atoms): 62 to 176 s each on 16 vCPUs (AMD EPYC, Intel Xeon)."]}